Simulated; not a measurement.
{"formula": "V6Mo3Mn", "space_group": "P2_1/m", "property": "relaxed structure and formation energy", "method": {"name": "r²SCAN", "program": "dft", "known_error": "On magnetic metals in our tests, it missed measured formation enthalpies by 0.08 eV per atom and volumes by 2% on average. Its competing phases and elements may have used any of our builds. Put on one zero, their energies agreed within 0.13 meV per atom in nine of ten, but about one magnetic run in fifty ended in another state."}, "notes": ["A learned potential took the relaxation's first steps, and DFT finished it. No distortion of lower symmetry was looked for, except any that an order of spins or orbitals brings, so the crystal may be unstable against one.", "The hull is built from a list of measured and predicted phases of these elements, in the same method. Most of those were relaxed by a learned potential and then loosely by DFT, which in a few left the potential's cell as it was.", "In our tests the cohesive energies of 22 transition metals missed by 0.4 eV per atom on average, and a compound carries its elements' errors in proportion.", "The states at the Fermi level are averaged over about 0.1 eV.", "A label such as V1 counts that element's sites, in the structure's order.", "The formation energy is relative to bcc V, bcc Mo and antiferromagnetic δ-Mn (lower in r²SCAN than its usual form).", "Our list of phases has no other structure of this formula, so none was compared.", "r²SCAN can give a metal moments that are too large, or that the real one lacks, and can choose the wrong order."], "values": {"formation_energy_eV_per_atom": -0.102, "energy_above_hull_meV_per_atom": 35, "cohesive_energy_eV_per_atom": 4.92, "band_gap_eV": 0.0, "states_at_fermi_level_per_eV_per_atom": 0.81, "unenhanced_sommerfeld_coefficient_mJ_per_K2_per_mol_of_atoms": 1.9, "density_g_per_cm3": 7.79, "volume_Å3_per_atom": 13.82, "magnetic_order": "antiferromagnetic", "kind_of_order_is_decided_in_this_method": true, "net_moment_μB_per_formula_unit": 0.0, "dimensions_of_bonding": 3, "is_polar": false, "nearest_neighbours_Å": {"V–V": 2.56, "V–Mn": 2.57, "V–Mo": 2.57}, "neighbours": {"V1": "7 Mo at 2.61 to 2.69 Å and 7 V (1 at 2.67 and 6 at 3.03 to 3.05 Å)", "V2 and V5": "3 Mn at 2.57 to 2.60 Å, 7 V (1 at 2.56 to 2.57 and 6 at 2.97 to 3.05 Å) and 4 Mo at 2.61 to 2.68 Å", "V3": "8 V at 2.56 to 2.70 Å, 2 Mn at 3.00 Å and 4 Mo (1 at 3.01, 1 at 3.02 and 2 at 3.04 Å)", "V4": "4 Mo (1 at 2.57 and 3 at 2.60 Å), 9 V (3 at 2.61 to 2.70 and 6 at 3.02 to 3.04 Å) and 1 Mn at 2.66 Å", "V6": "5 Mo at 2.60 to 2.68 Å, 8 V (2 at 2.61 and 6 at 3.02 to 3.04 Å) and 1 Mn at 2.63 Å", "Mo1": "8 V at 2.60 to 2.68 Å, 1 Mn at 3.00 Å and 5 Mo (2 at 3.03, 2 at 3.05 and 1 at 3.07 Å)", "Mo2": "11 V (8 at 2.57 to 2.69 and 3 at 3.02 to 3.04 Å) and 3 Mo (2 at 3.05 and 1 at 3.07 Å)", "Mo3": "9 V (8 at 2.60 to 2.66 and 1 at 3.01 Å), 1 Mn at 3.01 Å and 4 Mo at 3.03 Å", "Mn": "10 V (8 at 2.57 to 2.66 and 2 at 3.00 Å), 2 Mn at 2.98 Å and 2 Mo at 3.00 and 3.01 Å"}, "lowest_mixture_of_other_formulas": [{"formula": "V3Mo2", "space_group": "R-3m", "share_of_atoms": 0.74, "formation_energy_eV_per_atom": -0.121, "structure_is_by_analogy": true}, {"formula": "VMn", "space_group": "Pm-3m", "share_of_atoms": 0.2, "formation_energy_eV_per_atom": -0.224, "structure_is_from": "the Materials Project"}, {"formula": "V14Mo", "space_group": "P-1", "share_of_atoms": 0.06, "formation_energy_eV_per_atom": -0.04, "structure_is_from": "our own calculations"}], "energy_above_that_mixture_meV_per_atom": 35}, "structure": {"cell": {"a": 7.416, "b": 4.257, "c": 9.11, "beta": 106.01}, "sites": [["V", "2e", 0.0499, 0.25, 0.3978], ["V", "2e", 0.2545, 0.25, 0.9992], ["V", "2e", 0.352, 0.25, 0.2923], ["V", "2e", 0.4508, 0.25, 0.6005], ["V", "2e", 0.6462, 0.25, 0.1975], ["V", "2e", 0.8493, 0.25, 0.8036], ["Mo", "2e", 0.1543, 0.25, 0.7007], ["Mo", "2e", 0.7449, 0.25, 0.5037], ["Mo", "2e", 0.9497, 0.25, 0.1002], ["Mn", "2e", 0.5493, 0.25, 0.9037]], "relaxed_in": "r²SCAN", "before_relaxation": {"source": "a guess, made by putting other elements into a known structure and scaling its cell", "space_group": "P2_1/m", "cell": {"a": 7.432, "b": 4.271, "c": 9.105, "beta": 105.96}, "sites": [["V", "2e", 0.0456, 0.25, 0.3992], ["V", "2e", 0.2529, 0.25, 0.998], ["V", "2e", 0.3497, 0.25, 0.2997], ["V", "2e", 0.4465, 0.25, 0.6033], ["V", "2e", 0.6511, 0.25, 0.1961], ["V", "2e", 0.8537, 0.25, 0.8038], ["Mo", "2e", 0.1503, 0.25, 0.7005], ["Mo", "2e", 0.7483, 0.25, 0.4995], ["Mo", "2e", 0.9509, 0.25, 0.1004], ["Mn", "2e", 0.5501, 0.25, 0.9011]]}}, "run_times": {"relaxation_and_ground_state": ["The learned potential PET-OMat, first guess at the structure, which DFT may not use (20 atoms): 7 s on 4 vCPUs (Intel Xeon).", "r²SCAN single point (20 atoms, 36 k-points, spin-polarised): 2.4 min on 4 vCPUs (Intel Xeon).", "r²SCAN single point, 2 runs (20 atoms, 120 k-points, spin-polarised, light settings): 1.8 to 5.6 min each on 16 vCPUs (Intel Xeon).", "r²SCAN relaxation, 4 runs: from 34 s (20 atoms, 144 k-points, 6 steps) to 2.2 min (20 atoms, 320 k-points, spin-polarised, 4 steps) on 16 vCPUs (Intel Xeon), summing to 6.7 min.", "r²SCAN single point, 28 runs: from 16 s (20 atoms, 120 k-points, light settings) to 2.8 min (20 atoms, 120 k-points, spin-polarised, light settings) on 16 vCPUs (Intel Xeon), summing to 29 min.", "r²SCAN single point with band energies (40 atoms, 168 k-points, bands at 141 k-points, spin-polarised): 11 min on 16 vCPUs (Intel Xeon).", "Together these used 15 vCPU-hours."]}}